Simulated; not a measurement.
{"formula": "C16H15BrN2O", "space_group": "P-1", "property": "Bader charges", "method": {"name": "r²SCAN+rVV10, with Bader's analysis of the density", "program": "our DFT code", "known_error": "In our tests on over 100 crystals, our DFT code's and VASP's mean charges of an element differed by 0.01 e in the median, and by about 0.3 e at most, in perchlorates, where our DFT code's match a calculation with all the electrons."}, "notes": ["Sites are numbered by element in the order of the structure's list, and are given only where an element's atoms differ by 0.05 e or more.", "A Bader charge is not an oxidation state: in a salt it's usually smaller, and in an alloy it also counts how the atoms share the space.", "Our own script averages the atoms' charges, and gives any maximum of the density on a bond between two like atoms of a non-metal or metalloid to those atoms.", "The remaining notes are on the crystal's structure and ground state.", "In a crystal of molecules, the gap in r²SCAN+rVV10 was typically 35 to 45% narrower than by G₀W₀ in our tests."], "values": {"mean_charges_e": {"C": 0.16, "H": 0.08, "O": -1.26, "N": -1.26, "Br": -0.1}, "charges_of_unlike_sites_e": {"C1": -0.01, "C2": 1.45, "C3": 0.37, "C4": -0.05, "C5": -0.01, "C6": 0.01, "C7": -0.03, "C8": -0.03, "C9": 0.02, "C10": -0.12, "C11": -0.05, "C12": 0.48, "C13": 0.72, "C14": -0.04, "C15": -0.03, "C16": -0.03, "H1": 0.08, "H2": 0.05, "H3": 0.08, "H4": 0.07, "H5": 0.09, "H6": 0.08, "H7": 0.03, "H8": 0.02, "H9": 0.03, "H10": 0.06, "H11": 0.03, "H12": 0.05, "H13": 0.05, "H14": 0.49, "H15": 0.03}, "mean_basin_volumes_Å3": {"C": 10.0, "H": 6.3, "O": 17.9, "N": 12.3, "Br": 36.3}}, "structure": {"cell": {"a": 6.8, "b": 9.729, "c": 11.408, "alpha": 66.68, "beta": 89.29, "gamma": 87.15}, "sites": [["C", "2i", -0.0104, 0.0478, 0.2992], ["C", "2i", 0.017, 0.2882, 0.4577], ["C", "2i", 0.0284, 0.1039, 0.6714], ["C", "2i", 0.0191, 0.4776, 0.2349], ["C", "2i", 0.0562, 0.8308, 0.2502], ["C", "2i", 0.0941, 0.1345, 0.1919], ["C", "2i", 0.1145, 0.551, 0.1208], ["C", "2i", 0.1231, 0.379, 0.3425], ["C", "2i", 0.1593, 0.9163, 0.142], ["C", "2i", 0.1783, 0.0669, 0.1155], ["C", "2i", 0.3174, 0.5234, 0.114], ["C", "2i", 0.3279, 0.3528, 0.336], ["C", "2i", 0.3444, 0.2143, 0.567], ["C", "2i", 0.373, 0.3393, 0.6138], ["C", "2i", 0.4236, 0.426, 0.2191], ["C", "2i", 0.4492, 0.0692, 0.6553], ["H", "2i", 0.0444, 0.7121, 0.2744], ["H", "2i", 0.0333, 0.6278, 0.0379], ["H", "2i", 0.0762, 0.9022, 0.639], ["H", "2i", 0.1383, 0.5057, 0.7567], ["H", "2i", 0.1127, 0.2519, 0.17], ["H", "2i", 0.2256, 0.8655, 0.081], ["H", "2i", 0.3041, 0.4457, 0.5489], ["H", "2i", 0.3085, 0.3101, 0.7081], ["H", "2i", 0.4047, 0.0387, 0.7542], ["H", "2i", 0.3931, 0.5799, 0.0248], ["H", "2i", 0.4224, 0.978, 0.6257], ["H", "2i", 0.3932, 0.9133, 0.351], ["H", "2i", 0.4195, 0.5962, 0.7869], ["H", "2i", 0.4248, 0.7446, 0.5613], ["H", "2i", 0.5303, 0.3529, 0.6211], ["O", "2i", 0.1652, 0.7111, 0.5385], ["N", "2i", 0.1298, 0.1938, 0.5583], ["N", "2i", 0.4258, 0.2518, 0.4399], ["Br", "2i", 0.3329, 0.1836, 0.9745]], "relaxed_in": "r²SCAN+rVV10", "starting_structure": "a measured one from the Crystallography Open Database"}, "ground_state": {"method": "r²SCAN+rVV10", "program": "our DFT code", "energy_above_hull_meV_per_atom": 202, "magnetic_order": "none"}, "notes_on_the_results": {"notes": ["The basins leave out 4% of the cell, where the density is under 0.001 electrons per bohr³."]}, "run_times": {"this_property": ["Our DFT code, r²SCAN+rVV10 single point with Bader charges (70 atoms, 60 k-points): 55 s on 16 vCPUs (Intel Xeon)."]}}